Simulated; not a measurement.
{"subject": "a clean grain boundary", "material": "Mo (bcc)", "boundary": "Σ37 (610)[001] symmetric tilt boundary", "method": "Plane-wave PAW DFT in our DFT code, at 0 K, without vibrations or spin–orbit coupling. The cell is a periodic bicrystal of 120 atoms, with two equivalent boundaries about 16 Å apart. r²SCAN relaxed its atoms (to 0.01 eV/Å, from a shaken start in place of the program's test for saddles) and its third vector, with the other two held at r²SCAN's bulk lattice. The boundary's energy is the bicrystal's excess over the perfect crystal, on the same k-points in the plane. The work of separation is the energy to part one boundary into two faces in the same repeat, so it has no plastic work and no larger reconstruction. The faces are as the cut leaves them, and may keep part of the boundary. r²SCAN relaxed the faces on a coarser mesh, and their energy is on the bicrystal's. The values in PBEsol and RPBE are single points on r²SCAN's structures, scaled evenly to each method's own bulk volume. The bicrystal's mesh has 56 k-points, a Gaussian smearing of 0.15 eV is extrapolated to none, and the smooth cutoff's middle is 450 eV in r²SCAN, 450 eV in PBEsol and 450 eV in RPBE. The search for lower electronic states was on for these energies.", "search": "Potentials only proposed the structures. 883 trials, many with annealing, varied the grains' slide and the boundary's number of atoms, in repeats of up to 2 coincidence cells. Most ran on the learned potential NEP89, and the learned potential PET-MAD ranked the best. The first two searches, which were independent, ended on the same energy. r²SCAN relaxed 4 candidates, and this is the lowest that ended soundly, or the simplest within 0.003 J/m² plus 0.7% of it. The cut is the weakest that the potential found among 87 flat and wavy ones, with the two weakest compared in r²SCAN.", "lab_check": "This sort missed its lab check, of clean boundaries in metals. The median of three of our higher-energy boundaries stood for a polycrystal. The energies were measured hot, and ours are at 0 K. Works of separation are unchecked.", "our_tests": "These are of samples from all our crystals. Of 62 boundaries searched again, about three times as long and from other seeds, 4 fell by 3 to 5% in energy and no other by over 1%. In 30, grains 1.7 times as thick changed the energy by 1.3% on average (at most 6.5%), and the excess volume by 0.03 Å (10% of its mean). Relaxing 13 again, with no symmetry and the program's own tolerances and test for saddles, left 12 within 0.5%, while one grain of the other transformed. On six, VASP's r²SCAN was within 3% of our DFT code's in the work of separation, and in the energy within 4%, or 0.003 J/m² for a twin of 0.02.", "geometry": {"relation": "The upper grain is the lower one turned by 180° about the boundary's normal.", "disorientation_deg": 18.9, "lower_grain's_directions": {"x": "[001]", "y": "[1-60]"}, "r²SCAN_lattice_constants_A": [3.151, 3.151, 3.151], "in_series": ["symmetric tilt about [001], at 18.9° (the tilt angle, which is 0° on (100))"]}, "boundary_energy_J_m2": {"r²SCAN": 1.894, "PBEsol": 1.849, "RPBE": 1.699}, "work_of_separation_J_m2": {"r²SCAN": 4.99, "PBEsol": 5.24, "RPBE": 4.28}, "agreement": "The methods agree on the sign of the boundary's energy, and span 10% of r²SCAN's value. The methods agree on the sign of the work of separation, and span 19% of r²SCAN's value.", "r²SCAN_form": {"about": "A bond joins atoms within 3.8 Å. An atom is disturbed if its nearest shells, of twelve or more atoms, lie, as a root mean square, over a tenth of the shortest bond from their places in either grain. A hole's radius is the distance from its middle to the nearest nucleus. Counts are for one boundary.", "excess_volume_A3_per_A2": 0.2, "repeat_in_coincidence_cells": 1, "repeat's_area_A2": 60.4, "the_boundary's_plane_is": "a mirror", "disturbed_atoms_per_nm2": 21.5, "net_bonds_missing_per_nm2": 9.9, "bonds_cut_in_separation_per_nm2": 53.0, "shortest_distances_A": {"bicrystal": {"Mo–Mo": 2.54}, "bulk": {"Mo–Mo": 2.73}}, "roomiest_hole's_radius_A": {"bicrystal": 2.33, "bulk": 1.76}}, "r²SCAN_sites": {"about": "The 12 most disturbed of the boundary's unlike sites, and then the bulk's.", "columns": ["element", "height_over_the_boundary_A", "in_each_repeat", "bonds", "shortest_bond_A", "mean_bond_A", "voronoi_volume_A3", "bader_charge_e"], "rows": [["Mo", 0.0, 1, 15, 2.88, 3.09, 18.9, 0.11], ["Mo", 1.27, 2, 12, 2.54, 2.85, 15.8, -0.04], ["Mo", 1.27, 2, 12, 2.55, 2.87, 16.3, -0.04], ["Mo", 0.0, 1, 13, 2.63, 2.85, 15.1, -0.03], ["Mo", 0.0, 1, 15, 2.86, 3.12, 19.3, 0.07], ["Mo", 0.0, 1, 13, 2.63, 2.82, 14.7, -0.04], ["Mo", 2.23, 2, 13, 2.57, 2.91, 16.2, -0.06], ["Mo", 2.22, 2, 13, 2.61, 2.93, 16.8, -0.05], ["Mo", 0.0, 1, 14, 2.7, 2.92, 15.8, 0.01], ["Mo", 1.63, 2, 14, 2.7, 2.96, 16.5, 0.01], ["Mo", 1.55, 2, 14, 2.63, 2.89, 15.3, 0.0], ["Mo", 1.61, 2, 14, 2.63, 2.93, 16.0, 0.01], ["Mo", "bulk", null, 14, 2.73, 2.91, 15.6, 0.0]]}, "r²SCAN_other_forms": [{"repeat_in_coincidence_cells": 1, "boundary_energy_J_m2": 1.898, "excess_volume_A3_per_A2": 0.2}, {"repeat_in_coincidence_cells": 2, "boundary_energy_J_m2": 2.011, "excess_volume_A3_per_A2": 0.23}], "r²SCAN_structure": {"about": "The relaxed bicrystal, in Cartesian Å. One boundary lies at z = 15.74, and the other at about 0.", "cell": [[3.151, 0.0, 0.0], [0.0, 19.165, 0.0], [0.0, 0.0, 31.478]], "atoms": ["Mo 0.00 11.54 0.00", "Mo 1.58 0.26 0.00", "Mo 0.00 8.43 0.00", "Mo 1.58 16.27 0.00", "Mo 0.00 5.22 0.00", "Mo 1.58 13.33 1.27", "Mo 0.00 2.10 1.27", "Mo 1.58 10.11 1.55", "Mo 0.00 18.07 1.61", "Mo 1.58 6.97 1.63", "Mo 1.58 3.95 2.22", "Mo 0.00 15.11 2.23", "Mo 0.00 11.93 2.95", "Mo 1.58 0.76 2.99", "Mo 0.00 8.76 3.18", "Mo 1.58 16.85 3.48", "Mo 0.00 5.69 3.50", "Mo 1.58 13.76 4.18", "Mo 0.00 2.61 4.20", "Mo 1.58 10.61 4.61", "Mo 0.00 18.65 4.76", "Mo 1.58 7.47 4.89", "Mo 0.00 15.56 5.35", "Mo 1.58 4.39 5.37", "Mo 0.00 12.45 5.95", "Mo 1.58 1.29 6.03", "Mo 0.00 9.30 6.31", "Mo 1.58 17.36 6.61", "Mo 0.00 6.19 6.69", "Mo 1.58 14.27 7.23", "Mo 0.00 3.10 7.27", "Mo 1.58 11.15 7.70", "Mo 0.00 0.00 7.87", "Mo 1.58 8.01 8.04", "Mo 0.00 16.06 8.47", "Mo 1.58 4.90 8.51", "Mo 0.00 12.97 9.05", "Mo 1.58 1.81 9.13", "Mo 0.00 9.86 9.43", "Mo 1.58 17.87 9.71", "Mo 0.00 6.72 9.79", "Mo 1.58 14.77 10.37", "Mo 0.00 3.61 10.38", "Mo 1.58 11.69 10.85", "Mo 0.00 0.52 10.98", "Mo 1.58 8.56 11.13", "Mo 0.00 16.56 11.54", "Mo 1.58 5.40 11.56", "Mo 0.00 13.48 12.24", "Mo 1.58 2.32 12.26", "Mo 0.00 10.40 12.56", "Mo 1.58 18.41 12.75", "Mo 0.00 7.24 12.79", "Mo 0.00 4.05 13.51", "Mo 1.58 15.21 13.52", "Mo 1.58 12.20 14.11", "Mo 0.00 1.10 14.13", "Mo 1.58 9.05 14.19", "Mo 0.00 17.06 14.46", "Mo 1.58 5.84 14.47", "Mo 0.00 7.62 15.74", "Mo 1.58 18.91 15.74", "Mo 0.00 10.73 15.74", "Mo 1.58 2.89 15.74", "Mo 0.00 13.94 15.74", "Mo 1.58 5.84 17.01", "Mo 0.00 17.06 17.01", "Mo 1.58 9.05 17.29", "Mo 0.00 1.10 17.35", "Mo 1.58 12.20 17.37", "Mo 1.58 15.21 17.96", "Mo 0.00 4.05 17.97", "Mo 0.00 7.24 18.69", "Mo 1.58 18.41 18.72", "Mo 0.00 10.40 18.92", "Mo 1.58 2.32 19.22", "Mo 0.00 13.48 19.24", "Mo 1.58 5.40 19.92", "Mo 0.00 16.56 19.94", "Mo 1.58 8.56 20.35", "Mo 0.00 0.52 20.49", "Mo 1.58 11.69 20.63", "Mo 0.00 3.61 21.09", "Mo 1.58 14.77 21.11", "Mo 0.00 6.72 21.69", "Mo 1.58 17.87 21.77", "Mo 0.00 9.86 22.05", "Mo 1.58 1.81 22.35", "Mo 0.00 12.97 22.43", "Mo 1.58 4.90 22.97", "Mo 0.00 16.06 23.01", "Mo 1.58 8.01 23.44", "Mo 0.00 0.00 23.61", "Mo 1.58 11.15 23.78", "Mo 0.00 3.10 24.21", "Mo 1.58 14.27 24.25", "Mo 0.00 6.19 24.79", "Mo 1.58 17.36 24.87", "Mo 0.00 9.30 25.17", "Mo 1.58 1.29 25.45", "Mo 0.00 12.45 25.53", "Mo 1.58 4.39 26.10", "Mo 0.00 15.56 26.12", "Mo 1.58 7.47 26.59", "Mo 0.00 18.65 26.72", "Mo 1.58 10.61 26.87", "Mo 0.00 2.61 27.28", "Mo 1.58 13.76 27.30", "Mo 0.00 5.69 27.98", "Mo 1.58 16.85 28.00", "Mo 0.00 8.76 28.30", "Mo 1.58 0.76 28.49", "Mo 0.00 11.93 28.53", "Mo 0.00 15.11 29.24", "Mo 1.58 3.95 29.26", "Mo 1.58 6.97 29.85", "Mo 0.00 18.07 29.87", "Mo 1.58 10.11 29.92", "Mo 0.00 2.10 30.20", "Mo 1.58 13.33 30.21"]}, "run_times": ["search for the boundary's low forms, on the learned potential NEP89 (in LAMMPS) and the learned potential PET-MAD, 2 runs: 594 to 615 s each on 16 vCPUs (AMD EPYC).", "r²SCAN relaxation of the bulk, in our DFT code (1 atoms): 12 s on 16 vCPUs (AMD EPYC).", "r²SCAN relaxation of one form of the boundary, with single points of it and of the perfect crystal, in our DFT code, 3 runs (118 to 120 atoms): 689 to 868 s each on 16 vCPUs (AMD EPYC, Intel Xeon).", "r²SCAN relaxation of one form of the boundary, with single points of it and of the perfect crystal, in our DFT code (238 atoms): 1,763 s on 32 vCPUs (AMD EPYC).", "r²SCAN single points of the bicrystal and the perfect crystal, in our DFT code, 3 runs (61 to 238 atoms): 656 to 3,582 s each on 32 vCPUs (AMD EPYC).", "search for the weakest cut, on the learned potential PET-MAD (120 atoms): 122 s on 16 vCPUs (AMD EPYC).", "r²SCAN relaxation and single point of the cleaved cell, in our DFT code, 2 runs (120 atoms): 1,686 to 2,675 s each on 32 vCPUs (AMD EPYC).", "PBEsol relaxation of the bulk, in our DFT code (1 atoms): 13 s on 16 vCPUs (AMD EPYC).", "PBEsol single points of the bicrystal and the perfect crystal, in our DFT code (61 atoms): 934 s on 16 vCPUs (AMD EPYC).", "PBEsol single point of the cleaved cell, in our DFT code (120 atoms): 412 s on 32 vCPUs (AMD EPYC).", "RPBE relaxation of the bulk, in our DFT code (1 atoms): 13 s on 16 vCPUs (AMD EPYC).", "RPBE single points of the bicrystal and the perfect crystal, in our DFT code (120 atoms): 564 s on 16 vCPUs (AMD EPYC).", "RPBE single point of the cleaved cell, in our DFT code (120 atoms): 777 s on 32 vCPUs (AMD EPYC).", "r²SCAN single points of the bicrystal and the perfect crystal, in our DFT code, in which at least one calculation stopped for want of memory: 592 s on 32 vCPUs (AMD EPYC)."]}